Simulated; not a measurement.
{"formula": "(NH4)2Mg(SO4)2·6H2O", "space_group": "P2_1/c", "property": "effective masses", "method": {"name": "r²SCAN+rVV10 without spin–orbit coupling or phonons, as the bare bands' conductivity masses, averaged over each edge's carriers at 300 K", "program": "The DFT code and BoltzTraP2 26.3.1"}, "notes": ["A carrier's mass is the harmonic mean over directions.", "The distance to the next band is the least at one k-point, among the states within 0.1 eV of the edge.", "A density-of-states mass gives the effective density of states at 300 K, and can lie under the conductivity mass where a band isn't parabolic.", "Values are capped at 50 mₑ. A heavier mass is only rough, and the interpolation's noise can make it far too light.", "Coordinates of k are in the reciprocal axes of the conventional cell.", "The remaining notes are on the crystal's structure and ground state.", "In a crystal of molecules, the gap in r²SCAN+rVV10 was typically 35 to 45% narrower than by G₀W₀ in our tests."], "caution": "Some of these results are doubtful; see the notes after them.", "structure": {"cell": {"a": 5.956, "b": 12.657, "c": 9.328, "beta": 107.76}, "sites": [["N", "4e", 0.3891, 0.1382, 0.6386], ["H", "4e", 0.0304, 0.1815, 0.8618], ["H", "4e", 0.0359, 0.5971, 0.7663], ["H", "4e", 0.1055, 0.1296, 0.2444], ["H", "4e", 0.2437, 0.16, 0.5508], ["H", "4e", 0.3391, 0.0945, 0.2117], ["H", "4e", 0.3339, 0.6452, 0.538], ["H", "4e", 0.3519, 0.5629, 0.4179], ["H", "4e", 0.3545, 0.0679, 0.6838], ["H", "4e", 0.4342, 0.1955, 0.7206], ["H", "4e", 0.5295, 0.1252, 0.5982], ["Mg", "2a", 0, 0, 0], ["S", "4e", 0.2416, 0.6419, 0.0992], ["O", "4e", 0.047, 0.1066, 0.8409], ["O", "4e", 0.0138, 0.6815, 0.1134], ["O", "4e", 0.1701, 0.1067, 0.165], ["O", "4e", 0.2021, 0.5837, 0.9566], ["O", "4e", 0.3135, 0.5699, 0.5119], ["O", "4e", 0.3534, 0.5701, 0.2274], ["O", "4e", 0.4046, 0.7314, 0.1049]], "relaxed_in": "r²SCAN+rVV10", "starting_structure": "a measured one from the Crystallography Open Database"}, "values": {"electron_mass_mₑ": 0.54, "electron_masses_by_direction_mₑ": {"at 6° from [10−1]": 0.53, "at 21° from the normal to the bc plane": 0.54, "along b": 0.55}, "electron_density_of_states_mass_mₑ": 0.53, "effective_density_of_conduction_states_at_300_K_per_cm3": 9.8e+18, "conduction_bottom_at": "Γ", "distance_to_the_next_conduction_band_eV": 0.77, "hole_mass_mₑ": "over 50", "hole_masses_by_direction_mₑ": {"at 4° from a": "over 50", "along b": "over 50", "at 4° from the normal to the ab plane": "over 50"}, "hole_density_of_states_mass_mₑ": 34, "effective_density_of_valence_states_at_300_K_per_cm3": 5e+21, "valence_top_at": "zone-boundary point k = (0.5, 0, 0)", "distance_to_the_next_valence_band_eV": 0.0}, "ground_state": {"method": "r²SCAN+rVV10", "program": "dft", "energy_above_hull_meV_per_atom": 0, "magnetic_order": "none"}, "notes_on_the_results": {"notes": ["Holes, whose edge lies at the zone-boundary point k = (0.5, 0, 0): 100 mₑ at 4° from a, 110 along b and 190 at 4° from the normal to the ab plane, with a harmonic mean of 130. Their density-of-states mass, with all bands and valleys, is 34.0 mₑ. At the edge's own wavevector, the next band lies 0.04 eV lower. Among the states within 0.1 eV of the edge, that vertical distance falls to zero.", "The interpolation failed our checks on a uniform k-mesh of 108 points, so these masses are from one of 240, with any finer points near the band edges.", "The remaining notes are on the crystal's structure and ground state.", "Its volume ends 5% smaller than in the measured structure from which it began. The calculation leaves out thermal and zero-point expansion."], "on_the_method": {"known_error": "We have no test on crystals of molecules or on bands as narrow as its holes', whose masses depend strongly on the functional, and whose real carriers often hop as small polarons."}}, "run_times": {"this_property": ["r²SCAN+rVV10 single point with band energies, 13 runs (78 atoms, 20 k-points): from 14 s (bands at 1 k-point) to 2.9 min (bands at 127 k-points) on 16 vCPUs (Intel Xeon), summing to 18 min.", "BoltzTraP2, band interpolation and Boltzmann transport (78 atoms, 14 bands, 346 irreducible k-points): 14 s on 4 vCPUs (Intel Xeon).", "BoltzTraP2, band interpolation and Boltzmann transport (78 atoms, 14 bands, 706 irreducible k-points): 41 s on 32 vCPUs (AMD EPYC).", "Together these used 5.3 vCPU-hours."]}}